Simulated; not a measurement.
{"formula": "NiAgZn4", "space_group": "C2/m", "property": "plasma frequency and Fermi velocity", "method": {"name": "r²SCAN", "program": "The DFT code and BoltzTraP2 26.3.1", "known_error": "In our tests on 28 metals, its plasma frequencies missed the measured ones by 13% in the median and were mostly too high, most of all in the magnets Fe and FeSn, at 1.7 and 2.6 times the measured."}, "notes": ["BoltzTraP2 interpolated the bands from 5538 irreducible k-points. The sums over the Fermi surface are at 300 K, without spin–orbit coupling. The plasma frequency is Drude's, unscreened. All electrons are taken to have one mean free path λ, which isn't calculated. Correlations that make electrons heavier are left out."], "structure": {"cell": {"a": 9.338, "b": 2.934, "c": 6.384, "beta": 110.1}, "sites": [["Ni", "2a", 0, 0, 0], ["Ag", "2c", 0, 0, 0.5], ["Zn", "4i", 0.3298, 0, 0.6926], ["Zn", "4i", 0.3449, 0, 0.1455]], "relaxed_in": "r²SCAN", "starting_structure": "a calculated one from the Alexandria database"}, "values": {"plasma_frequency_eV": 7.02, "rms_fermi_velocity_1e5_m_per_s": 9.67, "resistivity_times_mean_free_path_1e-16_ohm_m2": 9.91, "lowest_plasma_frequency_eV": 6.45, "highest_plasma_frequency_eV": 7.54, "resistivity_times_mean_free_path_along_best_axis_1e-16_ohm_m2": 9.11, "resistivity_times_mean_free_path_along_worst_axis_1e-16_ohm_m2": 11.8}, "ground_state": {"method": "r²SCAN", "program": "dft", "energy_above_hull_meV_per_atom": 67, "magnetic_order": "none"}, "notes_on_the_results": {"notes": ["The plasma frequency is 7.54 eV at 7° from the normal to the ab plane, 7.04 along b and 6.45 at 7° from a, with a root mean square of 7.02. On their own k-mesh, these sums have 0.28 states per eV and atom at the Fermi level.", "The resistivity times λ is 9.11 × 10⁻¹⁶ Ω m² at 7° from the normal to the ab plane, 9.22 along b and 11.8 at 7° from a, with a harmonic mean of 9.91."]}, "run_times": {"this_property": ["r²SCAN single point with band energies (6 atoms, 600 k-points, bands at 262 k-points): 24 s on 4 vCPUs (AMD EPYC).", "r²SCAN single point with band energies, 7 runs (6 atoms, 600 k-points): from 10 s (bands at 320 k-points) to 22 s (bands at 2,769 k-points) on 16 vCPUs (AMD EPYC), summing to 1.8 min.", "BoltzTraP2, band interpolation and Boltzmann transport, 3 runs (6 atoms, 4 bands): from 9 s (262 irreducible k-points) to 19 s (1,825 irreducible k-points) on 4 vCPUs (AMD EPYC), summing to 38 s.", "BoltzTraP2, band interpolation and Boltzmann transport (6 atoms, 4 bands, 5,538 irreducible k-points): 78 s on 32 vCPUs (AMD EPYC).", "Together these used 75 vCPU-minutes."]}}